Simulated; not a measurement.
{"property": "binding of a point defect to a dislocation", "host": "GaP", "host_structure": "zinc-blende", "dislocation": "30° Shockley partial", "burgers_vector": "1/6⟨112⟩, 2.23 Å long", "line": "⟨110⟩", "glide_plane": "{111}", "core": "P core", "form": "glide set, with its core atoms paired along the line", "defect": "interstitial Ni", "series": ["Interstitials at the 30° Shockley partial (P core) in GaP, by defect", "Interstitial Ni at the dislocations of GaP, by dislocation"], "definition": "The defect's energy in the perfect crystal less that at its best place found at the core, each over the same cell without it, so that a positive value means attraction. The defect is defined by the atoms added and removed, and may take any shape. The main value has the Fermi level at the middle of each method's own gap, and on each side the charge that HSE06 makes stable there, among those found. The cores' own bands keep their filling.", "cell": "A periodic cell of 576 atoms, 15.4 Å long along the line, has two straight dislocations of opposite sign, joined by a ribbon of intrinsic stacking fault. Each lies 19 Å from the nearest other, and the cell was strained to cancel its mean stress, except along the line. The two cores are chemically unlike, and can carry opposite charges, which shifts each one's electrostatic potential. One dislocation takes the defect.", "method": "Plane-wave PAW DFT in our DFT code, at 0 K, with no vibrations or spin–orbit coupling. Every run has a cutoff of 330 eV (the middle of its fade, and below the program's default for many elements) and Gaussian smearing of 0.01 eV. r²SCAN relaxed the structures, at its own lattice. The values in HSE06 and a dielectric-dependent r²SCAN hybrid (10.7% exact exchange, which is 1/ε∞ in r²SCAN) are single points on those. Each supercell's energy follows our DFT code's search for lower electronic states, magnetic ones included. The reference is a perfect supercell of 576 atoms with the same length along the line. Forces are under 0.02 eV/Å, at the k-point (¼, ¼, ¼). Charged cells have Kumagai and Oba's correction, with r²SCAN's static permittivity (a mean of 11.4), and the two cells are aligned by the potential at the atoms farthest from the cores. A charge counts only where our own test finds its carriers bound to the defect, and not spread through the cell or along a core. A carrier that only a hybrid's own relaxation would trap is missed.", "search": "At the core the learned potential PET-OMat made 96 relaxations, from unlike hollows and other places and from random leaps. At each charge of the main search another learned potential relaxed 76 starts. In 160 more in all, the interstitial had changed places with a near atom. DFT relaxed 23 structures: the lowest of those, and at other charges its own lowest and some with a bond opened, and some for their likeness to the crystal's best. The perfect crystal was searched likewise, with 13 in DFT.", "known_errors": "This kind of calculation missed its small check against measurements. In Si, r²SCAN binds neutral O 44% and neutral B 90% more strongly than measured, and neutral Au 53% more weakly, though measurements average over sites. A weaker check of sites, mostly against images of nitride alloys, passed with 9 of 10: in eight cases in GaN, AlN and diamond (four from one experiment) r²SCAN puts the solute on the observed side of the core, as its size alone would, and in GaN it picks the dislocation that gathers more Al, but not the one that gathers more Mg. Binding energies in other hosts, and the charge levels, are unchecked. In 15 repeats, a cell with 1.8 times the atoms changed r²SCAN's binding by 0.025 eV (3%) on average, and by up to 0.08 eV (20%) for a charged dopant in GaAs. In 5, a longer line changed it by 0.016 eV (1%) on average. In 29 random cases, two searches from different seeds, one twice as wide and neither with exchanges of atoms, gave main values within 0.05 eV in 25. For a vacancy and an interstitial in SiC they differed by 0.6 and 0.7 eV (19 and 66%). In 6 cases the energy at some charge differed by over 0.1 eV, so the other charges and the levels are less sure. On 67 bindings in 14 semiconductors, r²SCAN in VASP differed by 0.024 eV (2%) on average, and at most by 0.18 eV (43%), for Cu in InP. That leaves out five in which VASP ended in another spin state, and those in which it gave no value. In 58 tests of r²SCAN, PBEsol and RPBE on small cells, these settings gave forces within 0.5% of those at 600 eV with the default cores.", "doubts": ["A charged defect's binding here includes the electrostatic potential of a charged line, which depends on the distance to the other core, and in a real crystal on its screening."], "charge": {"at_the_core": -1, "in_the_perfect_crystal": 0}, "binding_energy_eV": {"r²SCAN": 0.89, "HSE06": 1.01, "dielectric-dependent r²SCAN hybrid": 1.02}, "agreement": "All find attraction. They span 0.13 eV, or 13% of their mean size.", "by_charge": {"+2": {"r²SCAN at the core": "changes the other dislocation's bonds, probably by passing carriers to it", "r²SCAN in the perfect crystal": "leaves holes in a band"}, "+1": {"r²SCAN at the core": "changes the other dislocation's bonds, probably by passing carriers to it", "r²SCAN in the perfect crystal": "3 P + 3 Ga at 2.24–2.48 Å, 1.0 μB"}, "0": {"r²SCAN at the core": "3 P + 3 Ga at 2.18–2.50 Å, 0.0 μB", "r²SCAN in the perfect crystal": "3 P + 3 Ga at 2.26–2.43 Å, 0.0 μB", "binding_eV": {"r²SCAN": 0.7, "HSE06": 0.65}}, "−1": {"r²SCAN at the core": "2 P + 3 Ga at 2.14–2.65 Å, 1.0 μB", "r²SCAN in the perfect crystal": "3 P + 1 Ga at 2.17–2.28 Å, 1.0 μB, and metastable, as freeing carriers to a band gains 0.97 eV"}, "−2": {"r²SCAN at the core": "2 P + 3 Ga at 2.14–2.63 Å, 0.0 μB, but not stable while the clean core is neutral, so the core itself may hold these carriers", "r²SCAN in the perfect crystal": "3 P + 1 Ga at 2.14–2.24 Å, 0.0 μB, and metastable, as freeing carriers to a band gains 0.79 eV"}}, "charge_levels": {"about": "Transitions between the charges that count, in eV above the perfect crystal's valence edge, so with no shallow, hydrogen-like ones. HSE06 has only the charges that r²SCAN makes stable in or near its gap, at the core or in the crystal. The core's are given only within the window in which the clean core stays neutral, as judged by the clean array's bands and by opening a bond to trap two carriers.", "r²SCAN": {"crystal's_gap": 1.85, "in_the_perfect_crystal": {"+1/0": 0.22}, "window": [0.29, 1.0], "at_the_core": {"0/−1": 0.73}, "binding_eV_with_the_Fermi_level_at_the_window's_ends": [0.7, 0.96]}, "HSE06": {"crystal's_gap": 2.23, "in_the_perfect_crystal": {"+1/0": 0.7}, "window": [0.36, 1.34], "at_the_core": {"0/−1": 0.76}, "binding_eV_with_the_Fermi_level_at_the_window's_ends": [0.31, 1.23]}}, "by_place": {"about": "r²SCAN's binding at each unlike place that it relaxed, with the charge 0 there and in the perfect crystal.", "columns": ["x from the core's middle (Å)", "y", "the clean site's volume (% over the crystal's)", "nearest atoms", "binding (eV)"], "rows": [[-0.1, 1.2, 3.9, "3 P + 3 Ga at 2.18–2.50 Å", 0.7], [-0.3, 1.2, 4.1, "3 P + 3 Ga at 2.20–2.52 Å", 0.69], [0.8, -1.6, -1.0, "4 P + 3 Ga at 2.15–2.66 Å", 0.55], [-3.5, 1.4, 4.1, "3 P + 3 Ga at 2.16–2.61 Å", 0.47], [-4.3, -0.4, 1.5, "3 P + 3 Ga at 2.18–2.54 Å", 0.37], [-2.4, 0.4, 1.0, "4 P + 1 Ga at 2.22–2.35 Å", 0.35], [2.0, 0.3, 0.4, "4 P + 1 Ga at 2.22–2.33 Å", 0.21], [0.3, -0.7, 1.3, "3 P + 2 Ga at 2.13–2.53 Å", 0.15]]}, "structures_in_r²SCAN": {"about": "Of the main states. Atoms are given in Å from the guest, with z along the line, and at the core y normal to {111}. The crystal's nearest neighbours are 2.36 Å apart. An interstitial's clean site is the six nearest atoms of the clean cell. A Löwdin charge depends on its basis, and suits only a comparison of the two places.", "clean_core": {"period_ang": 7.71, "in_7.71_ang_of_line": {"rings_of_3_4_5_or_7_atoms": {"5": 3}, "atoms_without_their_four_usual_neighbours": {"P bonded to 3 Ga and 1 P": 2}}, "shortest_and_longest_bonds_ang": {"Ga–P": [2.31, 2.46], "P–P": [2.26, 2.26]}, "least_and_greatest_bond_angle_deg": [90, 126]}, "at_the_core": {"ang_from_the_core's_middle": 0.7, "side": "the extra half-plane's (compressed)", "clean_site's_Voronoi_volume_percent_over_the_crystal's": 1.3, "electron's_potential_energy_at_the_clean_site_over_the_far_atoms'_eV": -0.38, "nearest_atoms": "2 P + 3 Ga at 2.14–2.65 Å", "host_atoms_that_moved_over_0.3_bonds": 1, "Lowdin_charge_e": 0.65, "moment_added_to_the_cell_muB": 1.0, "guest's_Hirshfeld_moment_muB": 0.63, "charge_correction_eV": 0.07, "atoms": ["Ni 0.00 0.00 0.00", "P -0.49 -0.05 -2.09", "P -0.43 -0.04 2.19", "Ga 1.65 0.93 -1.67", "Ga -2.29 0.89 -0.75", "Ga -0.39 -2.28 -1.28", "P 2.74 0.11 0.34", "Ga 1.65 0.91 2.30", "P 0.70 -3.10 0.65", "Ga -0.39 -2.31 2.61", "Ga 2.88 -2.26 0.49", "P -3.57 0.12 1.09", "P -2.07 3.25 -0.44", "Ga -2.37 0.93 3.02", "Ga 0.21 3.98 -0.14", "P 1.42 3.24 1.87", "P 1.42 3.26 -2.00", "P -2.59 -3.08 -1.03"]}, "in_the_perfect_crystal": {"nearest_atoms": "3 P + 3 Ga at 2.26–2.43 Å", "host_atoms_that_moved_over_0.3_bonds": 0, "Lowdin_charge_e": 0.52, "moment_added_to_the_cell_muB": 0.0, "relaxation_volume_from_the_cell's_pressure_ang3": 6.0, "atoms": ["Ni 0.00 0.00 0.00", "P -0.36 1.07 1.96", "P -0.36 1.07 -1.96", "P 0.77 -2.12 0.00", "Ga -0.40 -1.35 1.98", "Ga -1.55 1.87 0.00", "Ga -0.40 -1.35 -1.98", "P 2.96 1.05 0.00", "Ga 1.87 1.85 1.94", "Ga 1.87 1.85 -1.94", "Ga 2.99 -1.32 0.00", "P -2.62 -2.12 1.94", "P -2.62 -2.12 -1.94", "P -3.74 1.05 0.00", "Ga -3.71 -1.31 0.00"]}}, "run_times": ["r²SCAN relaxation of the host alone in the dipole's cell, with a search for lower electronic states, in our DFT code (576 atoms): 46 s on one H200.", "a search of a defect's sites and shapes, with the learned potential PET-OMat, 2 runs (576 atoms): 198 to 323 s each on 16 vCPUs (AMD EPYC).", "r²SCAN relaxation of the defect in the dipole's cell, with a search for lower electronic states, in our DFT code, 19 runs (577 atoms): 61 to 327 s each on one H200.", "r²SCAN relaxation of the defect in the dipole's cell, with a search for lower electronic states, in our DFT code, 4 runs (577 atoms): 68 to 182 s each on one H100.", "relaxations with a learned potential, and not DFT, 14 runs (577 atoms): 7 to 21 s each on one shared H100.", "r²SCAN relaxation of the host after the guest has left, in the dipole's cell, with a search for lower electronic states, in our DFT code, 2 runs (576 atoms): 63 to 67 s each on one H200.", "HSE06 single point of the defect in the dipole's cell, with a search for lower electronic states, in our DFT code (577 atoms): 120 s on one H100.", "HSE06 single point of the host alone in the dipole's cell, with a search for lower electronic states, in our DFT code (576 atoms): 86 s on one H100.", "HSE06 single point of the defect in the dipole's cell, with a search for lower electronic states, in our DFT code, 3 runs (577 atoms): 113 to 206 s each on one H200.", "r²SCAN relaxation of carriers that the clean core traps, in the dipole's cell, with a search for lower electronic states, in our DFT code, 2 runs (576 atoms): 45 to 58 s each on one H200.", "HSE06 single point of carriers that the clean core traps, in the dipole's cell, with a search for lower electronic states, in our DFT code (576 atoms): 82 s on one H200.", "dielectric-dependent r²SCAN hybrid single point of the defect in the dipole's cell, with a search for lower electronic states, in our DFT code (577 atoms): 223 s on one H200.", "dielectric-dependent r²SCAN hybrid single point of the host alone in the dipole's cell, with a search for lower electronic states, in our DFT code (576 atoms): 116 s on one H200.", "r²SCAN relaxation of the host alone in the perfect supercell, with a search for lower electronic states, in our DFT code (576 atoms): 35 s on one H200.", "r²SCAN relaxation of the defect in the perfect supercell, with a search for lower electronic states, in our DFT code, 9 runs (577 atoms): 55 to 175 s each on one H200.", "r²SCAN relaxation of the defect in the perfect supercell, with a search for lower electronic states, in our DFT code, 4 runs (577 atoms): 59 to 118 s each on one H100.", "HSE06 single point of the defect in the perfect supercell, with a search for lower electronic states, in our DFT code, 2 runs (577 atoms): 114 to 336 s each on one H200.", "HSE06 single point of the host alone in the perfect supercell, with a search for lower electronic states, in our DFT code (576 atoms): 79 s on one H200.", "dielectric-dependent r²SCAN hybrid single point of the defect in the perfect supercell, with a search for lower electronic states, in our DFT code (577 atoms): 140 s on one H200.", "dielectric-dependent r²SCAN hybrid single point of the host alone in the perfect supercell, with a search for lower electronic states, in our DFT code (576 atoms): 112 s on one H200."]}